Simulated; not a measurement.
{"formula": "Pd2Pt2Cu", "space_group": "R-3m", "property": "orbital make-up of the electronic states", "method": {"name": "r²SCAN, with Löwdin's projections of the states", "program": "our DFT code", "known_error": "In our tests on 61 crystals, our DFT code and VASP agreed within 0.05 eV on a centre and 1 point on a share nine times in ten, but another choice of orbitals often changes a share by 10 to 60% of itself, and typically moves a centre by 0.1 eV, or by 0.3 for an early metal's d and 0.7 for a metal's p."}, "notes": ["Our DFT code projects the states on free atoms' orbitals, made orthogonal by Löwdin's method, and our own script averages over energy, so counts and shares are approximate.", "A shell's centre is the mean energy of the middle 80% of its filled states, over all its element's atoms, and its marks are the means around their 10% and 90% points. Its count includes its share of the bonds, so a formally empty shell has one too.", "Energies are from the Fermi level, and states are counted down to −12 eV. A shell may have gaps between its marks, so its centre is a mean and needn't be a level. Weight in a distant band can pull a mark far out, and the centre too.", "Densities of states are of both spins, and are converged to about 5%, except beside narrow peaks and in dips. Those at the Fermi level are averaged over about 0.1 eV, so beside a steep edge they take in its tail.", "The rest of the states lies in shells that aren't named, such as most elements' outer s, or in no orbital, as between the atoms. Most metals' empty p shells aren't projected on, so their neighbours' counts and shares take in part of that weight.", "These states are calculated without spin–orbit coupling, which would split Pt 5d."], "structure": {"cell": {"a": 4.376, "c": 13.243}, "sites": [["Pd", "6c", 0, 0, 0.3962], ["Pt", "6c", 0, 0, 0.1917], ["Cu", "3a", 0, 0, 0]], "relaxed_in": "r²SCAN", "starting_structure": "a calculated one from the Alexandria database"}, "values": {"filled_shells": {"Pd 4d": {"electrons_per_atom": 9.3, "centre_eV": -2.52, "lower_mark_eV": -4.9, "upper_mark_eV": -0.6}, "Pt 5d": {"electrons_per_atom": 9.0, "centre_eV": -3.13, "lower_mark_eV": -5.4, "upper_mark_eV": -0.6}, "Cu 3d": {"electrons_per_atom": 9.7, "centre_eV": -2.16, "lower_mark_eV": -3.9, "upper_mark_eV": -1.1}}, "states_at_the_fermi_level_per_eV_per_atom": 1.16, "mean_states_per_eV_per_atom_in_ranges_from_the_fermi_level": {"−1.5 to 0 eV": 1.86, "−0.3 to 0 eV": 1.15, "0 to 0.3 eV": 0.91, "0 to 1.5 eV": 0.43}, "shares_at_the_fermi_level_percent": {"Pt 5d": 50, "Pd 4d": 34, "Cu 3d": 8, "the rest": 8}, "states_at_the_fermi_level_per_eV_per_atom_of_its_element": {"Pd 4d": 0.99, "Pt 5d": 1.45, "Cu 3d": 0.45}}, "ground_state": {"method": "r²SCAN", "program": "our DFT code", "energy_above_hull_meV_per_atom": 96, "magnetic_order": "none"}, "notes_on_the_results": {"notes": ["Within 1.5 eV of the Fermi level the density of states, per eV and atom and averaged over about 0.1 eV, is highest (3.47) at the lower end of that range. Within 1.5 eV of the Fermi level it is lowest (0.22) at +0.70 eV."]}, "run_times": {"this_property": ["Our DFT code, r²SCAN single point with density of states (5 atoms, 10×10×10 k-mesh, 18×18×18 k-mesh for the density of states): 21 s on 16 vCPUs (Intel Xeon)."]}}